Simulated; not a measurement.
{"formula": "NaLaTc2O8", "space_group": "I-4", "property": "magnetic ground state among collinear orders", "method": {"name": "r²SCAN", "program": "dft", "known_error": "On insulators without a U in our tests, it told rightly whether a magnet has a net moment or is an antiferromagnet in 124 of 135, missed measured ordered moments by 0.4 μB on average, and gave an order to 9 of 22 that really have none. Its competing phases and elements may have used any of our builds. Put on one zero, their energies agreed within 0.13 meV per atom in nine of ten, but about one magnetic run in fifty ended in another state."}, "notes": ["The moments are spins alone, and a site's is that within a sphere whose radius is about 0.4 of its atom's shortest bond. That holds only a third to three quarters of a 4d or 5d ion's spin.", "A label such as Tc1 counts that element's sites, in the structure's order."], "caution": "Some of these results are doubtful; see the notes after them.", "structure": {"cell": {"a": 5.336, "c": 11.627}, "sites": [["Na", "2a", 0, 0, 0], ["La", "2c", 0, 0.5, 0.25], ["Tc", "2b", 0, 0, 0.5], ["Tc", "2d", 0, 0.5, 0.75], ["O", "8g", 0.1441, 0.2425, 0.4198], ["O", "8g", 0.147, 0.7452, 0.8271]], "relaxed_in": "r²SCAN", "starting_structure": "a calculated one from the Alexandria database"}, "values": {"magnetic_order": "ferrimagnetic", "kind_of_order_is_decided_in_this_method": true, "net_moment_μB_per_formula_unit": 0.0, "site_moments_μB": {"Tc1": 0.41, "Tc2": -0.4, "O1": 0.05, "O2": -0.05}, "list_of_orders": [{"order": "the ground state's order (spins opposed in all of the Tc1–Tc2 pairs at 3.95 Å, none of the Tc1–Tc1 pairs at 5.33 Å and none of the Tc2–Tc2 pairs at 5.33 Å)", "energy_meV_per_magnetic_atom": -0.6}, {"order": "parallel spins", "energy_meV_per_magnetic_atom": 0}, {"order": "spins opposed in 3/4 of the Tc1–Tc2 pairs at 3.95 Å, half of the Tc1–Tc1 pairs at 5.33 Å and half of the Tc2–Tc2 pairs at 5.33 Å", "energy_meV_per_magnetic_atom": 0.0}]}, "ground_state": {"method": "r²SCAN", "program": "dft", "energy_above_hull_meV_per_atom": 46}, "notes_on_the_results": {"notes": ["By their coarse meshes of k-points, the list's energies can be several meV off.", "Its opposed Tc moments are equal, as in an antiferromagnet, and it counts as ferrimagnetic only because no symmetry relates their sites. Spins are opposed in all of the Tc1–Tc2 pairs at 3.95 Å and in none of the Tc1–Tc1 pairs at 5.34 Å.", "This is the lowest state found from eight collinear starts. The list's distances and energies, per Tc, are from rougher runs with fewer k-points, on the structure relaxed from parallel spins. With the two compared states relaxed and with the full k-points, this state lies 1.0 meV per Tc below parallel spins. The list leaves out further states, from +0.1 up.", "Without a U, the gap in r²SCAN of a compound with moments on an open d shell can be several times too narrow."]}}